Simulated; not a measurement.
{"formula": "Ca2ZnCrN4", "space_group": "Pmn2_1", "property": "surface energy and band edges", "of": {"face": "(1 2 0)", "termination": "ZnN (out of ZnN3), with Ca at 0.67 Å, 2 N (out of ZnN3) at 1.18 Å and CrN at 1.43 Å beneath it as cut"}, "method": {"name": "r²SCAN on a slab", "program": "dft"}, "notes": ["The cut isn't flat, but goes round some atoms.", "The cut breaks 12.4 Ca–N (2.35 to 2.63 Å) and 2.5 Zn–N (2.01 Å) bonds per nm², for the two new faces together.", "The slab is bare and stoichiometric. A learned potential (PET-OMat) chose its cut and starting positions, from which r²SCAN relaxed it.", "The remaining notes are on the crystal's structure and ground state.", "The gap in r²SCAN is typically 20 to 30% too narrow, by our tests."], "caution": "Some of these results are doubtful; see the notes after them.", "structure": {"cell": {"a": 6.658, "b": 5.703, "c": 5.57}, "sites": [["Ca", "4b", 0.2474, 0.2279, 0], ["Zn", "2a", 0, 0.7674, 0.0194], ["Cr", "2a", 0, 0.2055, 0.5236], ["N", "2a", 0, 0.0414, 0.2633], ["N", "2a", 0, 0.9977, 0.7478], ["N", "4b", 0.2215, 0.3647, 0.5513]], "relaxed_in": "r²SCAN", "starting_structure": "a calculated one from the Alexandria database", "slab": {"atoms": 64, "thickness_A": 10.5, "surface_cell": {"a": 5.57, "b": 14.49, "gamma": 90.0}}}, "values": {"surface_energy_J_per_m2": null, "ionisation_energy_eV": null, "electron_affinity_eV": null}, "ground_state": {"method": "r²SCAN", "program": "dft", "energy_above_hull_meV_per_atom": 48, "magnetic_order": "none"}, "notes_on_the_results": {"notes": ["More than 3.5 Å below the face, neighbouring atoms move 0.9 Å against each other as the slab relaxes, so it may no longer be a piece of this crystal. So its figures are unreliable, and none is given as a value."], "on_the_method": {"known_error": "None applies, since it gives no value."}}, "run_times": {"this_property": ["The learned potential PET-OMat, first guess at the structure, which DFT may not use (16 atoms): 11 s on 4 vCPUs (AMD EPYC).", "The learned potential PET-OMat, screening and relaxations of candidate slabs, 4 runs (at most 128 atoms): from 2.6 min (1 face) to 11 min (12 faces) on 16 vCPUs (Intel Xeon), summing to 22 min.", "r²SCAN relaxation in a fixed cell, 3 runs (6 k-points, cell with vacuum): from 17 s (48 atoms, 4 steps) to 90 s (80 atoms, 5 steps) on 16 vCPUs, summing to 3.0 min.", "r²SCAN single point, 11 runs: from 16 s (48 atoms, 16 k-points, cell with vacuum) to 5.9 min (96 atoms, 40 k-points, cell with vacuum) on 16 vCPUs, summing to 20 min.", "r²SCAN single point, 5 runs: from 24 s (16 atoms, 80 k-points) to 41 s (16 atoms, 72 k-points) on 4 vCPUs, summing to 2.8 min.", "r²SCAN single point with band energies (80 atoms, 12 k-points, bands at 22 k-points, cell with vacuum): 72 s on 16 vCPUs (AMD EPYC).", "r²SCAN single point with band energies, 2 runs (16 atoms, bands at 1 k-point): 15 s (36 k-points) and 25 s (90 k-points) on 4 vCPUs (Intel Xeon).", "HSE06 single point with band energies (16 atoms, 90 k-points, bands at 5 k-points): 30 s on 16 vCPUs (AMD EPYC).", "HSE06 single point (48 atoms, 6 k-points, cell with vacuum): 86 s on 16 vCPUs (AMD EPYC).", "Together these used 13 vCPU-hours.", "These runs were for 5 cuts of its faces together."]}}